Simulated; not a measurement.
{"material": "amorphous Si₃₈Al₂₇Ca₁₉B₁₆ oxynitride with 38% N", "nominal_atomic_percent": {"Al": 11.54, "B": 6.84, "Ca": 8.12, "N": 21.76, "O": 35.51, "Si": 16.24}, "how_its_cells_were_made": "The learned potential PET-MAD-S 1.6 cooled 6 melts of about 100 atoms (starting temperature 4000 to 4400 K) at 110 to 120 K/ps, with its pressure corrected to DFT's, to 45% of their starting temperature, and then to 300 K in a few ps. VASP, in r²SCAN+rVV10 without spin, then relaxed each glass's atoms and volume at 0 K. Springs kept the hot anions from pairing. So fast a quench leaves more disorder than a real glass has, and the composition may really crystallise or unmix.", "caution": "Some of these results are doubtful; see the notes after them.", "cell": "Number 2 of 6. One cell's values scatter about the glass's.", "atoms_in_the_cell": {"Al": 12, "B": 7, "Ca": 8, "N": 21, "O": 35, "Si": 15}, "structure": {"method": "A learned potential's quench, last relaxed in r²SCAN+rVV10 by our DFT code.", "cubic_cell_side_angstrom": 10.615, "positions_angstrom": {"Al": [[9.26, 4.07, 0.3], [2.71, 3.54, 10.47], [9.53, 4.94, 5.95], [1.79, 8.4, 2.67], [4.63, 4.25, 8.26], [8.09, 1.73, 9.7], [7.65, 10.61, 4.51], [4.01, 6.47, 6.13], [9.75, 10.49, 2.42], [5.79, 3.49, 0.58], [5.7, 2.65, 3.69], [2.53, 1.81, 4.72]], "B": [[6.39, 9.82, 6.8], [10.06, 10.55, 7.38], [4.15, 7.05, 8.87], [8.05, 3.93, 3.91], [4.48, 8.35, 2.45], [4.82, 8.77, 7.03], [8.04, 0.94, 7.33]], "Ca": [[7.8, 6.17, 9.12], [8.75, 7.89, 5.91], [2.32, 9.46, 7.67], [4.78, 0.42, 2.27], [1.4, 5.75, 7.69], [10.21, 1.94, 5.38], [5.52, 9.24, 10.19], [5.59, 1.85, 6.44]], "N": [[2.11, 1.94, 0.65], [0.19, 4.01, 1.51], [3.47, 9.22, 3.04], [3.86, 8.34, 5.99], [10.57, 6.34, 5.82], [5.78, 5.29, 1.01], [1.6, 3.5, 8.81], [5.71, 8.87, 1.98], [1.25, 7.34, 1.22], [3.99, 5.96, 8.0], [1.1, 5.55, 3.33], [10.03, 8.95, 10.1], [2.82, 5.05, 0.89], [0.02, 9.39, 7.25], [9.46, 1.11, 7.45], [9.45, 3.96, 4.32], [1.6, 8.11, 4.43], [1.2, 2.53, 3.47], [7.48, 0.01, 6.37], [6.92, 3.61, 4.79], [8.48, 9.32, 1.78]], "O": [[6.39, 1.02, 3.92], [7.42, 6.86, 2.74], [6.29, 8.45, 6.89], [7.41, 8.91, 4.19], [9.7, 2.53, 9.74], [1.27, 7.67, 8.72], [2.6, 0.04, 5.14], [10.12, 1.37, 1.59], [8.43, 5.6, 0.64], [5.1, 10.28, 7.12], [9.31, 0.34, 4.07], [7.23, 1.68, 8.14], [1.7, 2.14, 6.31], [6.15, 4.17, 7.42], [4.33, 8.38, 8.39], [4.47, 3.54, 9.91], [7.41, 8.13, 10.13], [4.04, 7.03, 2.25], [2.5, 0.97, 8.66], [2.51, 5.78, 5.63], [5.34, 2.62, 1.99], [10.08, 3.73, 7.13], [7.46, 3.12, 0.01], [9.18, 7.37, 8.05], [1.98, 9.75, 10.36], [0.67, 9.64, 1.94], [4.24, 0.39, 0.03], [7.94, 5.63, 6.29], [4.17, 2.33, 4.53], [3.85, 2.91, 7.43], [7.84, 0.08, 10.17], [5.41, 5.79, 5.42], [9.98, 4.91, 9.43], [7.73, 4.22, 2.6], [4.28, 7.07, 10.25]], "Si": [[10.48, 3.55, 8.7], [7.23, 8.49, 2.61], [0.8, 8.8, 0.44], [7.27, 5.59, 1.77], [1.26, 6.49, 4.8], [0.84, 2.27, 1.73], [4.25, 6.04, 0.96], [0.26, 4.06, 3.32], [8.44, 9.24, 0.07], [2.37, 2.37, 7.77], [2.69, 0.62, 10.33], [6.56, 4.83, 5.96], [10.39, 8.27, 8.54], [1.4, 5.67, 1.62], [2.98, 9.11, 4.71]]}}, "density": {"method": "The volume that VASP's r²SCAN+rVV10 gave after the learned potential's quench.", "known_error": "It was 4% from the measured density (root mean square) in 45 oxide glasses and dense films.", "g_per_cm3": 2.77}, "thermal_conductivity": {"method": "Calculated by the harmonic theory of Allen and Feldman, in r²SCAN+rVV10 without spin, by our plane-wave PAW DFT code. That relaxed the cell's atoms again at its volume, to 0.003 eV/Å, and found its force constants by perturbation theory, at 500 eV and Γ. They were interpolated to 4×4×4 wavevectors, with the long-ranged forces of the Born charges. A mode's diffusivity sums its couplings to the others by the heat flux, and we gave that sum's delta function a Gaussian's standard deviation of 1.6 meV, which is four spacings of the lower half of the modes. The modes have Bose–Einstein statistics, and the structure is frozen at every temperature. Anharmonicity, the long free paths of sound waves, any electrons' heat and a film's interfaces are left out.", "known_error": "It usually reads low, and it failed its check on films. For about 55 bulk oxide glasses at room temperature, it gave a median 0.8 of the measured value, and 0.65 to 1.1 for eight in ten. About a quarter of those were measured as diffusivities, which we multiplied by our own heat capacities. For 19 oxide and nitride films the median was 0.8 too, but that range was 0.5 to 1.6, and it predicted the changes between one laboratory's films no better than assuming none. In–Zn and In–Ga–Zn oxides read 0.45 to 0.75, and no oxide of Hf or Zr could be checked. Other temperatures are nearly unchecked, and the cold values can be much lower still, as Si₃N₄'s was at 100 K.", "at_300_k_w_per_m_k": 1.04, "along_x_y_and_z_at_300_k_w_per_m_k": [1.05, 1.05, 1.04], "by_temperature_w_per_m_k": {"100 K": 0.467, "150 K": 0.688, "200 K": 0.847, "250 K": 0.96, "300 K": 1.04, "400 K": 1.15, "500 K": 1.22, "600 K": 1.26}}, "dielectric_response": {"method": "Perturbation theory in r²SCAN+rVV10 by our DFT code, on a shifted 2×2×2 mesh, with the ions' part from the harmonic modes at Γ. One soft mode can dominate that part in a cell.", "known_error": "These weren't themselves checked against measurements. In 356 oxide cells both constants were a median 2% above those of a method in VASP, whose static constant erred by about 25% against measured oxides. That one was 1.6 to 1.8 times too high for five of nine films with much La or Zr, and only 0.4 to 0.6 of the four highest measured constants, those of Nb₂O₅, SrTa₂O₆, LaLuO₃ and a bismuth borate.", "electronic_dielectric_constant": 3.06, "static_dielectric_constant": 7.34, "mean_born_charges_e": {"Al": 2.68, "B": 1.95, "Ca": 2.38, "N": -2.19, "O": -1.87, "Si": 3.12}}, "notes_on_the_results": {"caution": ["In this cell, as last relaxed in r²SCAN+rVV10 by our DFT code, boron has only two neighbours within 2 Å at 1 of 7 sites. The learned potential's fast quench often leaves such atoms, which a real glass needn't have. In r²SCAN+rVV10, cells with them typically have a harmonic mode at 1,800 to 2,100 cm⁻¹, which cells without them lack."]}, "run_times": ["r²SCAN+rVV10 relaxation, perturbation theory with a field and Allen–Feldman sums in our DFT code (98 atoms): 383 s on 16 vCPUs (Intel Xeon)."]}